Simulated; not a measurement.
{"property": "adsorption energy beyond DFT", "adsorbate": "MeNH2", "adsorbate_name": "methylamine", "adsorbate_formula": "CH5N", "surface": "bare monoclinic ZrO₂(-111)", "series": ["Adsorption of ammonia and the methylamines on bare monoclinic ZrO₂(-111), changing the number of methyl groups", "Adsorption of ammonia and the primary amines, RNH2, on bare monoclinic ZrO₂(-111), changing the group R", "Adsorption of MeNH2 on bare oxides, changing the oxide"], "definition": "The energy of the slab with one adsorbate, less those of the relaxed clean slab and the free adsorbate, so that a negative one means binding. It has no zero-point, thermal or spin–orbit term.", "slab": "The slab was cut from the bulk crystal, with 3 trilayers, of which the lowest is held. Its back is bare and relaxed. Its cell has 72 O and 36 Zr, and one adsorbate on one side, which is 0.75 per nm².", "structures": "A value beyond DFT is from single points on r²SCAN+rVV10's lattice and structures, and not at its own minimum. The structure with the adsorbate is the lowest found in which it stays whole, from poses that learned potentials proposed. Its N is bonded to 1 Zr of the surface. It donates 1 hydrogen bond.", "methods": {"RPA": "Exact exchange and the RPA's correlation on PBEsol's orbitals, with PAW, cutoffs of 570 eV for the orbitals and 200 eV for the response, and the DFT code's own corrections for that cutoff and for the mesh. It takes the whole slab, without spin, in a cell 22 Å high, with the Γ point, and the free adsorbate in a box. rSE adds renormalised single excitations.", "the functionals": "Plane-wave PAW DFT, with a dipole correction and Gaussian smearing of 0.01 eV, extrapolated to none. r²SCAN+rVV10 relaxed the slabs at a cutoff of 570 eV with the Γ point. rev-vdW-DF2, RPBE-D3, HSE06-D3 and ωB97M-V are self-consistent single points on those structures, at 510 eV (570 for ωB97M-V). D3 is the dftd3 library's, with zero damping for RPBE and Becke–Johnson damping for HSE06. The free adsorbate is in a box, at Γ. The DFT code's cutoffs are the middle of a smooth edge, and its single points have its search for lower electronic states. The slab's runs have no spin, and that with the adsorbate was tested for a magnetic state."}, "known_errors": {"beyond DFT": "This sort of face and adsorbate is unchecked against measurements. Against 13 measured energies of small molecules on bare TiO₂, RPA+rSE erred by 0.23 eV (29%) on average, nearly all by binding too strongly, which missed our marks; RPA erred by 0.06 eV (8%) on average, which met our marks; r²SCAN+rVV10 erred by 0.14 eV (18%) in the same cases. rSE can overshoot in bonds to a metal with an empty d shell. In 76 adsorptions on covalent faces, mostly weak ones (with a median of 0.4 eV), correcting a cluster to CCSD(T) moved RPA+rSE by 0.03 eV (6%) on average, and the RPA alone lay 0.09 eV (17%) from the result. In tests of convergence alone, a finer mesh or a higher response cutoff moved the RPA by 0.01 eV (1%) on average.", "the functionals": "Against 25 measured energies of small molecules on bare MgO, TiO₂ and ZnO, r²SCAN+rVV10 passed our check. It missed them by 0.12 eV on average (20% of their mean), always binding too strongly, and changes between like cases by 0.08 eV (23%). The other methods' errors in the energies were 9% in rev-vdW-DF2, 17% in RPBE-D3, 24% in HSE06-D3 and 19% in ωB97M-V. In 76 adsorptions of molecules on silicon and, less often, its oxide and nitride, mostly weak ones, the mean differences from our values corrected to CCSD(T) were 8% (0.05 eV) for r²SCAN+rVV10, 10% for rev-vdW-DF2, 12% for ωB97M-V, 15% for RPBE-D3 and 17% for HSE06-D3. In 70 random cases, two searches that were at least as thorough as this one differed by over 0.05 eV in five (by up to 1.2 eV, or about 50%), and in a sixth only one of them found a minimum with the molecule whole. So a lower structure is missed in a few per cent or more. In 25 cases, 1.3 to 2 times the area moved the energy by 0.02 eV on average (1%), and 0.19 at most. In 27 cases on nine crystalline faces, a slab half as thick again moved it by 0.01 eV on average (1%) and 0.08 at most, but on rutile TiO₂(110) the thickness moved it by up to 0.3 eV (12%)."}, "adsorption_energy_eV": {"RPA+rSE": -1.5, "RPA": -1.37, "r²SCAN+rVV10": -1.49, "rev-vdW-DF2": -1.36, "RPBE-D3": -1.32, "HSE06-D3": -1.51, "ωB97M-V": -1.53}, "agreement": "All the methods agree on the sign.", "parts_of_RPA+rSE_eV": {"without_correlation": -0.61, "RPA_correlation": -0.76, "single_excitations": -0.13}, "structure": {"about": "In Å, from the slab's nearest atom, with z along the outward normal.", "cell_ang": [[11.97, 0.0, 0.0], [-4.981, 11.115, 0.0], [0.0, 0.0, 26.0]], "adsorbate": ["C 0.34 3.21 1.77", "N 1.31 2.47 0.95", "H 0.33 2.86 2.81", "H 0.57 4.28 1.75", "H -0.66 3.06 1.36", "H 0.99 1.49 0.85", "H 2.22 2.45 1.40"], "nearest_atoms_of_the_slab": ["O 0.00 0.00 0.00", "Zr 1.65 2.99 -1.35", "O 3.64 2.56 -0.58", "O -0.36 2.42 -1.25", "O -2.72 2.68 -0.43", "O 0.51 4.77 -1.06", "Zr -1.52 4.21 -1.21", "O 2.08 0.99 -1.94", "Zr -1.58 0.77 -0.95", "Zr 1.06 -0.94 -1.44", "O 2.93 -1.02 -0.44", "O 0.63 7.30 0.00", "Zr 4.15 0.52 -1.18"]}, "run_times": ["the RPA on PBEsol's orbitals, in the DFT code, 2 runs (108 to 115 atoms): 62 to 63 s each on one H100.", "the RPA on PBEsol's orbitals, for the free adsorbate, in the DFT code (7 atoms): 20 s on one H200."]}